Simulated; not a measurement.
{"formula": "Mn(CO3)2", "space_group": "P2_1/c", "property": "effective masses", "method": {"name": "r²SCAN+U without spin–orbit coupling or phonons, as the bare bands' conductivity masses, averaged over each edge's carriers at 300 K", "program": "The DFT code and BoltzTraP2 26.3.1"}, "notes": ["A carrier's mass is the harmonic mean over directions.", "The distance to the next band is the least at one k-point, among the states within 0.1 eV of the edge.", "A density-of-states mass is that of one band with both spins which would hold as many carriers.", "The moments are held in their order, which a real crystal may have lost at 300 K. Another order, even of nearly the same energy, can halve or double a heavy mass.", "These masses can depend strongly on the U, and with the same U two codes differed by a quarter in one of our tests. Real carriers in such a crystal may hop as small polarons, which are left out.", "Coordinates of k are in the reciprocal axes of the conventional cell.", "The remaining notes are on the crystal's structure and ground state.", "In our tests on oxides, the gap in r²SCAN with a U missed measured ones by 0.5 eV on average, and was about as often too wide as too narrow.", "r²SCAN+U can choose the wrong magnetic order, or give one to a crystal that really has none."], "caution": "Some of these results are doubtful; see the notes after them.", "structure": {"cell": {"a": 4.507, "b": 5.295, "c": 8.779, "beta": 120.33}, "sites": [["Mn", "2a", 0, 0, 0], ["C", "4e", 0.3509, 0.2444, 0.3473], ["O", "4e", 0.0764, 0.2696, 0.3541], ["O", "4e", 0.354, 0.7096, 0.5161], ["O", "4e", 0.3409, 0.1628, 0.208]], "relaxed_in": "r²SCAN+U (U = 1.7 eV on Mn)", "starting_structure": "a calculated one from the Open Quantum Materials Database"}, "values": {"electron_mass_mₑ": 3.3, "electron_masses_by_direction_mₑ": {"at 10° from the normal to the ab plane": 1.7, "along b": 4.2, "at 10° from a": 11}, "electron_density_of_states_mass_mₑ": 2.5, "effective_density_of_conduction_states_at_300_K_per_cm3": 9.7e+19, "conduction_bottom_at": "zone-boundary point k = (0.5, 0, 0)", "distance_to_the_next_conduction_band_of_its_spin_eV": 0.08, "distance_to_the_conduction_bottom_of_the_other_spin_eV": 0.72, "hole_mass_mₑ": 3.7, "hole_masses_by_direction_mₑ": {"at 9° from c": 1.9, "along b": 5.1, "at 9° from the normal to the bc plane": 11}, "hole_density_of_states_mass_mₑ": 4.1, "effective_density_of_valence_states_at_300_K_per_cm3": 2.1e+20, "valence_top_at": "near k = (0.16, 0, −0.04)", "distance_to_the_next_valence_band_of_its_spin_eV": 0.06, "distance_to_the_valence_top_of_the_other_spin_eV": 0.04}, "ground_state": {"method": "r²SCAN+U", "program": "dft", "energy_above_hull_meV_per_atom": 50, "magnetic_order": "ferromagnetic"}, "notes_on_the_results": {"notes": ["HSE06 puts the valence top at Γ, so the holes' masses may differ from these."], "on_the_method": {"known_error": "We have no test on magnets or on bands as narrow as its electrons' and holes', whose masses depend strongly on the functional and the U, and whose real carriers often hop as small polarons."}}, "run_times": {"this_property": ["r²SCAN+U single point with band energies, 6 runs (18 atoms, 224 k-points, spin-polarised): from 15 s (bands at 1 k-point) to 37 s (bands at 304 k-points) on 16 vCPUs (AMD EPYC), summing to 2.6 min.", "BoltzTraP2, band interpolation and Boltzmann transport (18 atoms, 10 bands, 609 irreducible k-points): 11 s on 4 vCPUs (AMD EPYC).", "Together these used 42 vCPU-minutes."]}}